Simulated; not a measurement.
{"formula": "ZnMo2O4", "space_group": "P1", "property": "electric field gradients and quadrupole couplings", "method": {"name": "r²SCAN+U (U = 2.7 eV on Mo)", "program": "dft", "known_error": "In our tests on 74 crystals, none a known magnet or with a U, 83 quadrupole couplings lay typically 10% from the measured ones, but small ones can be far off, and in four salts with nearly degenerate d orbitals Fe's Mössbauer splittings were mostly 1.6 to 3 times too large."}, "notes": ["The gradients are for atoms at rest. Vzz is the tensor's principal value of largest size. A coupling is the size of eQVzz/h, for the isotope's tabulated quadrupole moment Q (Stone, IAEA, INDC(NDS)-0833, 2021). A site's number counts its element's sites in the structure's order.", "The gradients are those of the magnetic state, whose order, uneven filling of the orbitals or slight distortion can give a site a gradient or an asymmetry that the structure's symmetry forbids. Where it makes a site's atoms differ, the largest is given. An NQR line leaves out the hyperfine field of that order, which would split it.", "The remaining notes are on the crystal's structure and ground state.", "The gap in r²SCAN+U may be too narrow, but a U on Mo or W can also open a gap in a crystal that is really a metal.", "r²SCAN+U can choose the wrong magnetic order, or give one to a crystal that really has none."], "caution": "Some of these results are doubtful; see the notes after them.", "structure": {"cell": {"a": 6.045, "b": 6.166, "c": 15.394, "alpha": 94.74, "beta": 89.87, "gamma": 119.25}, "sites": [["Zn", "1a", 0, 0, 0], ["Zn", "1a", 0.1739, -0.0045, 0.3881], ["Zn", "1a", 0.3717, 0.6583, 0.7153], ["Zn", "1a", 0.75, 0.2853, 0.0494], ["Zn", "1a", 0.8198, 0.3004, 0.3034], ["Zn", "1a", 0.8286, 0.3662, 0.6682], ["Mo", "1a", 0.1633, 0.5059, 0.5127], ["Mo", "1a", 0.2303, 0.0695, 0.6641], ["Mo", "1a", 0.305, 0.2778, 0.1765], ["Mo", "1a", 0.2977, 0.7886, 0.1811], ["Mo", "1a", 0.4886, 0.6436, 0.3449], ["Mo", "1a", 0.3278, 0.1662, 0.848], ["Mo", "1a", 0.3082, 0.7005, 0.9967], ["Mo", "1a", 0.6886, 0.5276, 0.5135], ["Mo", "1a", 0.6856, 0.007, 0.5108], ["Mo", "1a", 0.8039, 0.7774, 0.1755], ["Mo", "1a", 0.8181, 0.1454, 0.8446], ["Mo", "1a", 0.8024, 0.6419, 0.8426], ["O", "1a", 0.1649, 0.4767, 0.2573], ["O", "1a", 0.1443, 0.3222, 0.933], ["O", "1a", 0.3371, 0.8155, 0.4336], ["O", "1a", 0.141, 0.8507, 0.9194], ["O", "1a", 0.351, 0.3531, 0.4302], ["O", "1a", 0.4245, 0.0545, 0.0858], ["O", "1a", 0.4501, 0.5917, 0.1027], ["O", "1a", 0.5051, 0.6979, 0.5893], ["O", "1a", 0.5439, 0.2123, 0.5848], ["O", "1a", 0.6361, 0.9387, 0.2614], ["O", "1a", 0.6494, 0.4726, 0.2562], ["O", "1a", 0.4665, 0.4263, 0.7515], ["O", "1a", 0.4747, -0.0034, 0.755], ["O", "1a", 0.8254, 0.8136, 0.4274], ["O", "1a", 0.8223, 0.3175, 0.4322], ["O", "1a", 0.6735, 0.3379, 0.9238], ["O", "1a", 0.6535, 0.8375, 0.9272], ["O", "1a", 0.9452, 0.1048, 0.1104], ["O", "1a", 1.0226, 0.6933, 0.601], ["O", "1a", 0.9896, 0.6222, 0.0862], ["O", "1a", 1.019, 0.2065, 0.5971], ["O", "1a", 0.9932, 0.4712, 0.7776], ["O", "1a", 0.9798, 0.9579, 0.7693], ["O", "1a", 1.1424, 0.9769, 0.2577]], "relaxed_in": "r²SCAN+U (U = 2.7 eV on Mo)", "starting_structure": "a calculated one from the Materials Project"}, "values": {"sites": {"Zn1": {"Vzz_1e21_V_per_m2": -11.0, "asymmetry": 0.09, "Vzz_axis": "towards a neighbouring O", "isotope": "67Zn", "quadrupole_coupling_size_MHz": 32.5, "highest_NQR_line_MHz": 9.75}, "Zn2": {"Vzz_1e21_V_per_m2": 2.32, "asymmetry": 0.74, "Vzz_axis": "at 54° to its shortest bond (to O)", "isotope": "67Zn", "quadrupole_coupling_size_MHz": 6.85, "highest_NQR_line_MHz": 1.89}, "Zn3": {"Vzz_1e21_V_per_m2": -9.85, "asymmetry": 0.95, "Vzz_axis": "along b", "isotope": "67Zn", "quadrupole_coupling_size_MHz": 29.0, "highest_NQR_line_MHz": 7.75}, "Zn4": {"Vzz_1e21_V_per_m2": -10.3, "asymmetry": 0.93, "Vzz_axis": "at 22° to its shortest bond (to O)", "isotope": "67Zn", "quadrupole_coupling_size_MHz": 30.3, "highest_NQR_line_MHz": 8.1}, "Zn5": {"Vzz_1e21_V_per_m2": -1.88, "asymmetry": 0.24, "Vzz_axis": "at 39° to its shortest bond (to O)", "isotope": "67Zn", "quadrupole_coupling_size_MHz": 5.54, "highest_NQR_line_MHz": 1.64}, "Zn6": {"Vzz_1e21_V_per_m2": -11.3, "asymmetry": 0.14, "Vzz_axis": "towards a neighbouring O", "isotope": "67Zn", "quadrupole_coupling_size_MHz": 33.4, "highest_NQR_line_MHz": 9.99}, "Mo1": {"Vzz_1e21_V_per_m2": -3.32, "asymmetry": 0.28, "isotope": "95Mo", "quadrupole_coupling_size_MHz": 1.76, "highest_NQR_line_MHz": 0.521}, "Mo2": {"Vzz_1e21_V_per_m2": -6.95, "asymmetry": 0.42, "isotope": "95Mo", "quadrupole_coupling_size_MHz": 3.7, "highest_NQR_line_MHz": 1.07}, "Mo3": {"Vzz_1e21_V_per_m2": 4.78, "asymmetry": 0.47, "isotope": "95Mo", "quadrupole_coupling_size_MHz": 2.54, "highest_NQR_line_MHz": 0.734}, "Mo4": {"Vzz_1e21_V_per_m2": 1.63, "asymmetry": 0.86, "isotope": "95Mo", "quadrupole_coupling_size_MHz": 0.866, "highest_NQR_line_MHz": 0.235}, "Mo5": {"Vzz_1e21_V_per_m2": 1.38, "asymmetry": 0.51, "isotope": "95Mo", "quadrupole_coupling_size_MHz": 0.736, "highest_NQR_line_MHz": 0.211}, "Mo6": {"Vzz_1e21_V_per_m2": 2.19, "asymmetry": 0.36, "isotope": "95Mo", "quadrupole_coupling_size_MHz": 1.16, "highest_NQR_line_MHz": 0.341}, "Mo7": {"Vzz_1e21_V_per_m2": -6.46, "asymmetry": 0.66, "isotope": "95Mo", "quadrupole_coupling_size_MHz": 3.44, "highest_NQR_line_MHz": 0.962}, "Mo8": {"Vzz_1e21_V_per_m2": -2.72, "asymmetry": 0.69, "isotope": "95Mo", "quadrupole_coupling_size_MHz": 1.45, "highest_NQR_line_MHz": 0.403}, "Mo9": {"Vzz_1e21_V_per_m2": -2.42, "asymmetry": 0.35, "isotope": "95Mo", "quadrupole_coupling_size_MHz": 1.29, "highest_NQR_line_MHz": 0.377}, "Mo10": {"Vzz_1e21_V_per_m2": 3.38, "asymmetry": 0.84, "isotope": "95Mo", "quadrupole_coupling_size_MHz": 1.8, "highest_NQR_line_MHz": 0.488}, "Mo11": {"Vzz_1e21_V_per_m2": 5.18, "asymmetry": 0.59, "isotope": "95Mo", "quadrupole_coupling_size_MHz": 2.76, "highest_NQR_line_MHz": 0.781}, "Mo12": {"Vzz_1e21_V_per_m2": 2.48, "asymmetry": 0.92, "isotope": "95Mo", "quadrupole_coupling_size_MHz": 1.32, "highest_NQR_line_MHz": 0.354}, "O1": {"Vzz_1e21_V_per_m2": 2.49, "asymmetry": 0.54, "isotope": "17O", "quadrupole_coupling_size_MHz": 1.54, "highest_NQR_line_MHz": 0.441}, "O2": {"Vzz_1e21_V_per_m2": 3.67, "asymmetry": 0.69, "isotope": "17O", "quadrupole_coupling_size_MHz": 2.27, "highest_NQR_line_MHz": 0.632}, "O3": {"Vzz_1e21_V_per_m2": 2.79, "asymmetry": 0.16, "isotope": "17O", "quadrupole_coupling_size_MHz": 1.73, "highest_NQR_line_MHz": 0.515}, "O4": {"Vzz_1e21_V_per_m2": 1.65, "asymmetry": 0.63, "isotope": "17O", "quadrupole_coupling_size_MHz": 1.02, "highest_NQR_line_MHz": 0.287}, "O5": {"Vzz_1e21_V_per_m2": 2.93, "asymmetry": 0.17, "isotope": "17O", "quadrupole_coupling_size_MHz": 1.81, "highest_NQR_line_MHz": 0.541}, "O6": {"Vzz_1e21_V_per_m2": -5.48, "asymmetry": 0.16, "isotope": "17O", "quadrupole_coupling_size_MHz": 3.39, "highest_NQR_line_MHz": 1.01}, "O7": {"Vzz_1e21_V_per_m2": 2.29, "asymmetry": 0.08, "isotope": "17O", "quadrupole_coupling_size_MHz": 1.42, "highest_NQR_line_MHz": 0.424}, "O8": {"Vzz_1e21_V_per_m2": 3.3, "asymmetry": 0.02, "isotope": "17O", "quadrupole_coupling_size_MHz": 2.04, "highest_NQR_line_MHz": 0.613}, "O9": {"Vzz_1e21_V_per_m2": 1.88, "asymmetry": 0.2, "isotope": "17O", "quadrupole_coupling_size_MHz": 1.16, "highest_NQR_line_MHz": 0.346}, "O10": {"Vzz_1e21_V_per_m2": 2.71, "asymmetry": 0.28, "isotope": "17O", "quadrupole_coupling_size_MHz": 1.67, "highest_NQR_line_MHz": 0.495}, "O11": {"Vzz_1e21_V_per_m2": 2.68, "asymmetry": 0.15, "isotope": "17O", "quadrupole_coupling_size_MHz": 1.66, "highest_NQR_line_MHz": 0.495}, "O12": {"Vzz_1e21_V_per_m2": -5.18, "asymmetry": 0.21, "isotope": "17O", "quadrupole_coupling_size_MHz": 3.21, "highest_NQR_line_MHz": 0.955}, "O13": {"Vzz_1e21_V_per_m2": -5.3, "asymmetry": 0.31, "isotope": "17O", "quadrupole_coupling_size_MHz": 3.28, "highest_NQR_line_MHz": 0.967}, "O14": {"Vzz_1e21_V_per_m2": 2.87, "asymmetry": 0.18, "isotope": "17O", "quadrupole_coupling_size_MHz": 1.78, "highest_NQR_line_MHz": 0.529}, "O15": {"Vzz_1e21_V_per_m2": 3.41, "asymmetry": 0.45, "isotope": "17O", "quadrupole_coupling_size_MHz": 2.11, "highest_NQR_line_MHz": 0.611}, "O16": {"Vzz_1e21_V_per_m2": 3.36, "asymmetry": 0.05, "isotope": "17O", "quadrupole_coupling_size_MHz": 2.08, "highest_NQR_line_MHz": 0.624}, "O17": {"Vzz_1e21_V_per_m2": 3.38, "asymmetry": 0.22, "isotope": "17O", "quadrupole_coupling_size_MHz": 2.09, "highest_NQR_line_MHz": 0.622}, "O18": {"Vzz_1e21_V_per_m2": 2.61, "asymmetry": 0.38, "isotope": "17O", "quadrupole_coupling_size_MHz": 1.62, "highest_NQR_line_MHz": 0.472}, "O19": {"Vzz_1e21_V_per_m2": 3.96, "asymmetry": 0.5, "isotope": "17O", "quadrupole_coupling_size_MHz": 2.45, "highest_NQR_line_MHz": 0.705}, "O20": {"Vzz_1e21_V_per_m2": -5.19, "asymmetry": 0.27, "isotope": "17O", "quadrupole_coupling_size_MHz": 3.21, "highest_NQR_line_MHz": 0.95}, "O21": {"Vzz_1e21_V_per_m2": 3.48, "asymmetry": 0.39, "isotope": "17O", "quadrupole_coupling_size_MHz": 2.15, "highest_NQR_line_MHz": 0.628}, "O22": {"Vzz_1e21_V_per_m2": 2.24, "asymmetry": 0.08, "isotope": "17O", "quadrupole_coupling_size_MHz": 1.39, "highest_NQR_line_MHz": 0.416}, "O23": {"Vzz_1e21_V_per_m2": 2.51, "asymmetry": 0.6, "isotope": "17O", "quadrupole_coupling_size_MHz": 1.55, "highest_NQR_line_MHz": 0.44}, "O24": {"Vzz_1e21_V_per_m2": 3.28, "asymmetry": 0.13, "isotope": "17O", "quadrupole_coupling_size_MHz": 2.03, "highest_NQR_line_MHz": 0.607}}}, "ground_state": {"method": "r²SCAN+U", "program": "dft", "energy_above_hull_meV_per_atom": 75, "magnetic_order": "antiferromagnetic"}, "notes_on_the_results": {"notes": ["Where the asymmetry is near 1, Vzz's sign and axis say little.", "The remaining notes are on the crystal's structure and ground state.", "The crystal's relaxation moved far from the starting structure.", "The crystal lies 75 meV per atom above another structure of this formula, one from the Materials Project in space group Fd-3m.", "A U works against bonds between atoms of Mo or W, and favours moments in their place. In this crystal, atoms of Mo or W have moments, and their polyhedra share edges or faces. Not all such neighbours really bond. But if these do, their moments, their couplings and the gap may be false, and a form with shorter bonds may be more stable. An oxide may also seem much more stable than it is: of 36 with such moments, the U lowered the energy above the hull in 28, and by over 100 meV per atom in 11."]}, "run_times": {"this_property": ["r²SCAN+U single point with electric field gradients (84 atoms, 48 k-points, spin-polarised): 32 min on 16 vCPUs (AMD EPYC)."]}}